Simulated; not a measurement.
{"formula": "SrCa4P8", "space_group": "C2/m", "property": "point defect", "of": {"defect": "Ca vacancy", "site": ["Ca", "4g", 0, 0.3262, 0]}, "method": {"name": "r²SCAN supercell at one k-point, searched from several starting structures in PBEsol, corrected for its size, and set against HSE06's band edges", "program": "VASP 6.6.1, with our DFT code for the band edges and the permittivity, and pydefect 0.10.1 for the correction"}, "notes": ["Two or more of the vacancy's holes can bond the anions around it in many ways, and the search began from few of those. In our tests on cations' vacancies a wider one lowered some states by over 1 eV, and changed the stable charges of 25 of 38, mostly by adding a positive one low in the gap. So at the charges that hold that many holes the energy may be too high, and a stable charge or a level may be missing or wrong. Whether a charge more positive than −1 is stable isn't known, since that turns on an energy that this method can't give.", "Each charge's spin was chosen at a k-point that splits degenerate levels, and in PBEsol unless another came close there, so a higher one may be the true one. Only the nearest neighbours are listed, so longer bonds may be left out.", "The remaining notes are on the crystal's structure and ground state.", "The gap in r²SCAN is typically 20 to 30% too narrow, by our tests."], "structure": {"cell": {"a": 6.993, "b": 11.929, "c": 7.545, "beta": 107.18}, "sites": [["Sr", "2a", 0, 0, 0], ["Ca", "4g", 0, 0.3262, 0], ["Ca", "4h", 0, 0.1645, 0.5], ["P", "4i", 0.2805, 0, 0.7425], ["P", "4i", 0.4486, 0, 0.3386], ["P", "8j", 0.2221, 0.3453, 0.7332]], "relaxed_in": "r²SCAN", "starting_structure": "a calculated one, made by putting other elements into a structure from the Materials Project or the Crystallography Open Database and relaxing it with the learned potential PET-OMat"}, "values": {"host_band_gap_eV": 1.87, "stable_charges": null, "transition_levels": [{"charges": "-1/-2", "above_valence_band_eV": null, "below_conduction_band_eV": null}], "formation_energy_with_fermi_level_at_valence_band_top_eV": {"-1": null, "-2": 4.03}, "formation_energy_with_fermi_level_in_mid_gap_eV": 2.16, "growth_for_these_energies": {"favours_the_defect": "most", "chemical_potentials_from_elements_at_0_K_eV": {"Ca": -2.36}, "in_equilibrium_with": ["the phases into which the crystal would decompose, in its place", "solid Ca₅P₈ from the Materials Project", "solid SrP₂ from the Materials Project", "solid Sr₃P₄ from the Materials Project"]}}, "ground_state": {"method": "r²SCAN", "program": "our DFT code", "energy_above_hull_meV_per_atom": 7, "magnetic_order": "none"}, "notes_on_the_results": {"notes": ["Charges from +4 to −2 were calculated, in a supercell of 52 atoms whose images lie 11.0 Å apart. There, at one mean-value k-point, away from Γ, VASP relaxed 21 defect structures with PBEsol, and then, with r²SCAN, the best at each charge that the defect held. A relaxation stops, often at its first step in the second functional, once it is predicted to gain under 4 meV more in the first or 8 meV in the second, and that gain is counted. One that runs out of steps may have up to 50 meV left. The size correction (after Kumagai and Oba) uses a static permittivity of 14.0 to 15.9 by axis. Of two sites it is on the one that is lowest at a charge of 0, by 0.67 eV in PBEsol. Its other charges were started only there, and on another site its levels may differ.", "Aligned by the mean electrostatic potential, HSE06's valence-band top lies 0.32 eV below r²SCAN's, and its conduction-band bottom 0.15 eV above r²SCAN's, whose gap is 1.40 eV with the supercell's settings. Unless it is said below, a deep level stays put while those edges move, so its depth changes by that edge's shift.", "The level (−1/−2) isn't settled: at a charge of −1, its hole might trap itself in so polar a crystal, and no distortion that would trap it was calculated.", "At a charge of +1, with one unpaired electron and 67% of the atoms' spin on two P, one P atom nearby moves 1.1 Å towards the site, and then has 2 P at 2.15 to 2.26 Å. At a charge of +2, one P atom nearby moves 1.0 Å towards the site, and then has 2 P at 2.15 to 2.28 Å, while one other P atom moves 1.0 Å towards the site, and 4 atoms have between them formed 2 P–P bonds of 2.28 Å. At a charge of −2, its 8 nearest P (at first 2.89 to 3.39 Å away) move about 0.05 Å outwards.", "At a charge of +4 it or the atoms near it can rearrange, but the best such structure that was found misses being stable by 0.49 eV where it comes nearest: one P atom nearby moves 2.0 Å towards the site, and then has 3 P at 2.18 to 2.35 Å, while one other P atom moves 1.2 Å towards the site, and 4 atoms have between them formed 3 P–P bonds of 2.18 to 2.35 Å.", "These energies put the crystal 7 meV per atom above its competing phases of other formulas, which is within the functional's error, so it is taken as level with them, which narrows the chemical potentials' range or fixes them.", "The following capture's numbers are only for information, and aren't settled, since the energy of one of its two charges isn't. At a charge of 0 the defect can capture a hole from the valence-band top, which frees 0.94 eV. Its luminescence isn't settled, since with the atoms held the charge of +1 didn't stay on the defect, so these numbers are only for information. The atoms then move, by 6.5 amu^½ Å in mass-weighted distance, and give 0.61 eV to phonons, so the emission peaks at 0.33 eV. By the forces that set off that motion, the phonons' mean energy is 6 meV, and so the Huang–Rhys factor is 94. That makes the band 0.15 eV wide at half its height in the cold, and 0.42 eV at 300 K. The two states' parabolas cross 0.04 eV up, which is the classical barrier to capture without light. Any error in HSE06's gap passes into these energies. This capture is at the level (+1/0), 0.94 eV above the valence-band top and 0.93 eV below the conduction-band bottom. That isn't among the levels above, since the state at a charge of 0 misses being stable by 0.34 eV where it comes nearest. In that state, with two unpaired electrons and 75% of the atoms' spin on four P, its 8 nearest P (at first 2.89 to 3.39 Å away) move by under 0.05 Å on average.", "These further numbers aren't settled. A state at a charge of −1 isn't counted, since a carrier might trap itself more deeply. If it is counted, then by r²SCAN's own states, at +4, +3, +2, +1, 0, −1 and −2, (+1/−1) lies 0.56 eV above the valence-band top, and (−1/−2) lies 0.68 eV above the valence-band top.", "These numbers aren't settled, and are only for information. The charges that came out stable are +2, +1 and −2. With the Fermi level at the valence-band top, the formation energy came out at 2.24 eV at a charge of +4, 1.99 eV at +3, 1.75 eV at +2, 2.23 eV at +1, 3.17 eV at 0 and 3.87 eV or less at −1. A bound isn't a run's energy, but that of the next charge with a weakly bound carrier added. Counted from the valence-band top, the runs put the level (+2/+1) at 0.48 eV and the level (+1/−2) at 0.60 eV."], "on_the_method": {"known_error": "This sort of defect wasn't checked systematically, but donors' levels deeper than 0.1 eV were 0.4 eV from measured ones on average, and anion vacancies' 0.6 eV; formation energies were 0.5 eV off for Schottky and Frenkel pairs, nearly all in halides, and a like calculation of neutral oxygen vacancies was 0.8 eV off."}}, "run_times": {"this_property": ["Our DFT code, r²SCAN single point (13 atoms, 32 k-points): 6 s on 4 vCPUs (AMD EPYC).", "Our DFT code, HSE06 single point with band energies (13 atoms, 63 k-points, bands at 6 k-points): 4.2 min on 16 vCPUs (AMD EPYC).", "Our DFT code, r²SCAN single point with band energies (13 atoms, 63 k-points, bands at 4 k-points): 9 s on 4 vCPUs (AMD EPYC).", "Our DFT code, r²SCAN DFPT Γ-point phonons, permittivity and Born charges with their ground state (13 atoms, 84 k-points, further k-points of its own for the field's response): 66 s on 16 vCPUs (AMD EPYC).", "pydefect, finite-size charge corrections, 24 runs: 2 to 4 s each on 4 vCPUs, summing to 66 s.", "Its runs, timed or not, include those on the perfect crystal, and any on an element, but not those behind its hull of competing phases."]}}